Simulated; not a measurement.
{"formula": "BaZrO3", "space_group": "Pm-3m", "property": "band gap under pressure", "method": {"name": "r²SCAN, from cells of slightly less and more volume with the shape and atoms relaxed, at 0 K", "program": "dft", "known_error": "In our tests of r²SCAN on nine mostly stiff crystals without moments, the gap's dE/d ln V was on average 1.0 eV from the measured one and its dE/dP 7 meV per GPa, though a soft crystal's error per GPa can be many times that."}, "notes": ["The remaining notes are on the crystal's structure and ground state.", "The gap in r²SCAN is typically 20 to 30% too narrow, by our tests."], "structure": {"cell": {"a": 4.205}, "sites": [["Ba", "1a", 0, 0, 0], ["Zr", "1b", 0.5, 0.5, 0.5], ["O", "3c", 0, 0.5, 0.5]], "relaxed_in": "r²SCAN", "starting_structure": "a calculated one from the Open Quantum Materials Database"}, "values": {"gap_slope_with_pressure_meV_per_GPa": 16.2, "gap_slope_with_log_volume_eV": -2.64, "least_direct_gap_slope_with_log_volume_eV": -1.51, "hydrostatic_bulk_modulus_GPa": 163}, "ground_state": {"method": "r²SCAN", "program": "dft", "energy_above_hull_meV_per_atom": 0, "band_gap_eV": 3.73, "magnetic_order": "none"}, "notes_on_the_results": {"notes": ["With 2% less and more volume (steps of 0.02 in ln V), and the shape and atoms relaxed, the pressure changes by +3.41 and −3.13 GPa, which is a bulk modulus of 163 GPa.", "The r²SCAN gap changes by +52 meV when squeezed and by −54 meV when stretched, so dE/d ln V is −2.64 eV and dE/dP is 16.2 meV per GPa.", "The least direct gap changes by +28 meV when squeezed and by −32 meV when stretched, so its dE/d ln V is −1.51 eV and its dE/dP is 9.2 meV per GPa.", "The remaining notes are on the crystal's structure and ground state.", "The crystal's relaxation began in space group P4mm with 5 atoms in the primitive cell, and ended within 0.03 Å of the higher symmetry of space group Pm-3m."]}, "run_times": {"this_property": ["r²SCAN relaxation in a fixed cell, 5 runs (5 atoms, 490 k-points, 1 step): 8 to 9 s each on 4 vCPUs (AMD EPYC), summing to 44 s.", "r²SCAN single point with band energies, 3 runs (5 atoms, 128 k-points, bands at 54 k-points): 7 to 8 s each on 4 vCPUs (AMD EPYC), summing to 22 s.", "Together these used 4.4 vCPU-minutes."]}}